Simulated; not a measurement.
{"formula": "Y5S6", "space_group": "C2/m", "property": "plasma frequency and Fermi velocity", "method": {"name": "r²SCAN", "program": "The DFT code and BoltzTraP2 26.3.1", "known_error": "In our tests on 28 metals, its plasma frequencies missed the measured ones by 13% in the median and were mostly too high, most of all in the magnets Fe and FeSn, at 1.7 and 2.6 times the measured."}, "notes": ["BoltzTraP2 interpolated the bands from 654 irreducible k-points. The sums over the Fermi surface are at 300 K, without spin–orbit coupling. The plasma frequency is Drude's, unscreened. All electrons are taken to have one mean free path λ, which isn't calculated. Correlations that make electrons heavier are left out."], "values": {"plasma_frequency_eV": 4.26, "rms_fermi_velocity_1e5_m_per_s": 6.68, "resistivity_times_mean_free_path_1e-16_ohm_m2": 18.7, "lowest_plasma_frequency_eV": 3.82, "highest_plasma_frequency_eV": 4.66, "resistivity_times_mean_free_path_along_best_axis_1e-16_ohm_m2": 15.8, "resistivity_times_mean_free_path_along_worst_axis_1e-16_ohm_m2": 23.3}, "structure": {"cell": {"a": 6.761, "b": 11.697, "c": 6.74, "beta": 109.44}, "sites": [["Y", "2a", 0, 0, 0], ["Y", "4g", 0, 0.3373, 0], ["Y", "4h", 0, 0.1664, 0.5], ["S", "4i", 0.2491, 0, 0.746], ["S", "8j", 0.2482, 0.1676, 0.2478]], "relaxed_in": "r²SCAN", "starting_structure": "a calculated one from the Alexandria database"}, "ground_state": {"method": "r²SCAN", "program": "dft", "energy_above_hull_meV_per_atom": 0, "magnetic_order": "none"}, "notes_on_the_results": {"notes": ["The plasma frequency is 4.66 eV at 13° from the normal to the ab plane, 4.26 along b and 3.82 at 13° from a, with a root mean square of 4.26. On their own k-mesh, these sums have 0.36 states per eV and atom at the Fermi level.", "The resistivity times λ is 15.8 × 10⁻¹⁶ Ω m² at 11° from the normal to the ab plane, 18.5 along b and 23.3 at 11° from a, with a harmonic mean of 18.7."]}, "run_times": {"this_property": ["r²SCAN single point with band energies, 5 runs (11 atoms, 192 k-points): from 10 s (bands at 94 k-points) to 22 s (bands at 320 k-points) on 16 vCPUs (AMD EPYC), summing to 80 s.", "BoltzTraP2, band interpolation and Boltzmann transport, 3 runs (11 atoms, 3 bands): from 5 s (94 irreducible k-points) to 6 s (654 irreducible k-points) on 4 vCPUs (Intel Xeon), summing to 16 s.", "Together these used 22 vCPU-minutes."]}}